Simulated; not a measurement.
{"formula": "Ag3Sb", "space_group": "Pmmn", "property": "relaxed structure and formation energy", "method": {"name": "r²SCAN", "program": "dft", "known_error": "On compounds other than oxides and halides in our tests, it missed measured formation enthalpies by 0.06 eV per atom and volumes by 1.6% on average."}, "notes": ["A learned potential took the relaxation's first steps, and DFT finished it. No distortion of lower symmetry was looked for, except any that an order of spins or orbitals brings, so the crystal may be unstable against one.", "The values with spin–orbit coupling rest on a further run, with no atom moved. All the others leave it out.", "The hull is built from a list of measured and predicted phases of these elements, in the same method. Most of those were relaxed by a learned potential and then loosely by DFT, which in a few left the potential's cell as it was.", "In our tests the cohesive energies of 22 transition metals missed by 0.4 eV per atom on average, and a compound carries its elements' errors in proportion.", "The states at the Fermi level are averaged over about 0.1 eV.", "A label such as Ag1 counts that element's sites, in the structure's order.", "The formation energy is relative to fcc Ag and rhombohedral Sb."], "values": {"formation_energy_eV_per_atom": 0.044, "energy_above_hull_meV_per_atom": 44, "cohesive_energy_eV_per_atom": 2.74, "band_gap_eV": 0.0, "states_at_fermi_level_per_eV_per_atom": 0.2, "unenhanced_sommerfeld_coefficient_mJ_per_K2_per_mol_of_atoms": 0.47, "density_g_per_cm3": 9.5, "volume_Å3_per_atom": 19.46, "magnetic_order": "none", "formation_energy_with_spin_orbit_eV_per_atom": 0.046, "band_gap_with_spin_orbit_eV": 0.0, "states_at_fermi_level_with_spin_orbit_per_eV_per_atom": 0.2, "dimensions_of_bonding": 3, "is_polar": false, "nearest_neighbours_Å": {"Ag–Ag": 2.93, "Ag–Sb": 2.98}, "neighbours": {"Ag1": "8 Ag (2 at 2.96, 4 at 3.01 and 2 at 3.15 Å) and 4 Sb (2 at 3.00 and 2 at 3.05 Å) [anticuboctahedron]", "Ag2": "8 Ag at 2.93 to 3.15 Å and 4 Sb (1 at 2.98, 2 at 3.00 and 1 at 3.14 Å) [anticuboctahedron]", "Sb": "12 Ag at 2.98 to 3.14 Å [anticuboctahedron]"}, "lowest_mixture_of_other_formulas": [{"formula": "Ag", "share_of_atoms": 0.75}, {"formula": "Sb", "share_of_atoms": 0.25}], "energy_above_that_mixture_meV_per_atom": 44}, "measured": ["Measured at an unlisted temperature: a = 4.850 Å, b = 5.990 Å and c = 5.240 Å (Zeitschrift für Metallkunde 50, 442, 1959; COD 1510041). The relaxed volume is 2.3% larger. In the measured cell, the relaxed fractional coordinates put every atom within 0.08 Å of its measured place.", "The measured enthalpy of formation is 0.00218 eV per atom, extrapolated from 350–500 K, at 298 K, by a solid-state galvanic cell, taken here to be of the form with space group Pmmn (Voronin and Osadchii, Inorganic Materials, 2013).", "The measured standard entropy is 48.97 J/(K·mol of atoms), extrapolated from 350–500 K, at 298 K, by a solid-state galvanic cell (Voronin and Osadchii, Inorganic Materials, 2013).", "A measured enthalpy of formation is usually for about 298 K, and from the elements in their standard states. It includes zero-point motion and the heat that the compound and its elements take up from 0 K, which a calculated formation energy leaves out.", "Measured on Ag3Sb (phase not stated): band gap 0 eV (metallic, no gap).", "Measured on Ag3Sb (dyscrasite, Pmm2): density 9.74 g/cm³.", "Measured on Ag3Sb (dyscrasite): density 9.74 g/cm³ (given as specific gravity).", "Measured: formation enthalpy 0.841 kJ/mol (extrapolated from 350–500 K, at 298 K, by a solid-state galvanic cell).", "Measured: formation enthalpy 1.13 kJ/mol (powder, EMF of galvanic cells).", "Measured: volume 19.03 Å³/atom (diffraction)."], "structure": {"origin_choice": 2, "cell": {"a": 4.872, "b": 5.999, "c": 5.327}, "sites": [["Ag", "2a", 0.25, 0.25, 0.1734], ["Ag", "4e", 0.25, 0.0016, 0.6534], ["Sb", "2b", 0.25, 0.75, 0.1711]], "relaxed_in": "r²SCAN", "before_relaxation": {"source": "a measured one from the Crystallography Open Database", "space_group": "Pmmn", "origin_choice": 2, "cell": {"a": 4.85, "b": 5.99, "c": 5.24}, "sites": [["Ag", "2a", 0.25, 0.25, 0.167], ["Ag", "4e", 0.25, 0, 0.667], ["Sb", "2b", 0.25, 0.75, 0.167]]}}, "notes_on_the_results": {"notes": ["Learned potentials relaxed some other structures of this formula and put them higher, and DFT didn't calculate them. The nearest are in space groups Pmm2 and P-6m2, and are estimated to lie about 65 and 125 meV per atom higher.", "The relaxed crystal is itself among the listed phases, one from the Materials Project, and the Materials Project or the COD lists a sample in its space group.", "No lower state came from starting with parallel spins.", "Its electrons could fill whole bands, but these overlap the next by at least 0.70 eV."]}, "run_times": {"relaxation_and_ground_state": ["r²SCAN single point, 5 runs (8 atoms): from 15 s to 60 s (both of those: 200 k-points, spin-polarised, light settings) on 4 vCPUs, summing to 3.0 min.", "r²SCAN relaxation (8 atoms, 240 k-points, 6 steps): 63 s on 4 vCPUs (Intel Xeon 6975P-C).", "r²SCAN single point with band energies, 3 runs (8 atoms, 300 k-points): from 15 s (bands at 48 k-points) to 53 s (bands at 255 k-points) on 4 vCPUs, summing to 87 s.", "r²SCAN single point with band energies (8 atoms, 300 k-points, bands at 800 k-points): 6 s on one H100 GPU.", "r²SCAN single point with density of states (8 atoms, 108 k-points, 864-point k-mesh for the density of states): 22 s on 4 vCPUs (Intel Xeon 6975P-C).", "r²SCAN+SOC single point with density of states (8 atoms, 108 k-points, 864-point k-mesh for the density of states): 58 s on 16 vCPUs (AMD EPYC).", "Together these used 39 vCPU-minutes and 6 s of an H100."]}}